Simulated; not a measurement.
{"formula": "TiO2", "space_group": "I4_1/amd", "property": "the optical frequencies, with the atoms that move in each", "method": {"name": "lattice dynamics at Γ, starting from the crystal as relaxed in vdW-DF3-opt2", "program": "VASP 6.6.1", "run_in": "vdW-DF3-opt2", "as_run": ["VASP calculated the vibrations at Γ from displacements in vdW-DF3-opt2, for the relaxed crystal."], "in_general": "The harmonic frequencies at the zone centre of the primitive cell are calculated in the ground state's own method and magnetic order, for a metal or an insulator. They leave out the longitudinal shift, anharmonicity and the rest of the zone, so they can't show that a crystal is stable. Against 15 or more crystals' measurements, r²SCAN's and HSE06's highest frequency was typically 2 or 3% off, more if soft. Our DFT code gives the force constants, or VASP the forces on displaced atoms, from which our own scripts take them. The scripts impose the crystal's symmetry and the acoustic sum rule, and find the modes."}, "notes": ["VASP calculated the vibrations at Γ from displacements in vdW-DF3-opt2, for the relaxed crystal."], "structure": {"origin_choice": 2, "cell": {"a": 3.789, "c": 9.554}, "sites": [["Ti", "4a", 0, 0.75, 0.125], ["O", "8e", 0, 0.25, 0.0832]], "relaxed_in": "vdW-DF3-opt2", "starting_structure": "a measured one from the Crystallography Open Database"}, "values": {"lowest_optical_vibration_at_Γ_in_cm⁻¹": 130, "highest_vibration_at_Γ_without_the_longitudinal_shift_in_cm⁻¹": 614}, "notes_on_the_results": {"notes": ["Optical vibrations at Γ in cm⁻¹, each with the element that has the largest share of its kinetic energy: 130 (×2, 98% Ti), 173 (×2, 99% O), 223 (×2, 62% O), 322 (60% O), 372 (99% Ti), 418 (×2, 98% O), 490 (99% O), 507 (100% O), 531 (100% O), 614 (×2, 100% O). In a polar crystal these are the transverse frequencies.", "Each element's frequency in cm⁻¹, if one of its atoms moved in every primitive cell, all in step, with the other atoms held, as a root mean square over sites and directions: Ti 208 and O 414. That leaves out the forces between an atom and its own copies, the nearest 3.8 Å away, so an atom that moved alone could be far faster. The root mean square of all the frequencies at Γ, with the three acoustic ones as zero, is 359 cm⁻¹."]}, "run_times": {"this_calculation": ["VASP, vdW-DF3-opt2 forces in one displaced cell for Γ phonons, 5 runs (6 atoms, 200 k-points): 47 to 79 s each on 16 vCPUs, summing to 5.0 min."]}}